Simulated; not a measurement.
{"material": "amorphous Si₀.₆Ge₀.₄O₂ on monolayer MoSe₂", "family": "amorphous insulators on monolayer channels", "design": {"channel": "MoSe2", "host": "Si", "guest": "Ge", "share": 0.4, "nitrogen": 0}, "what": "one periodic stack of amorphous Si₀.₆Ge₀.₄O₂ and monolayer MoSe₂, with two interfaces", "formula": "Mo12Ge18H8O94Se24Si27", "method": "A stack is periodic, with one perfect trigonal prismatic sheet of 12 formula units between the two faces of a film of the insulator. The film was melted and quenched alone by the learned potential PET-MAD, with every mass set to 25 u, and four hydrogens on each face, which extra anions balance (two H₂O in an oxide). Restraints kept it within 21 Å, the anions apart, and each hydrogen on an anion near its face. That potential, with D3's dispersion, laid the sheet on the film and set the stack's height. Then r²SCAN+rVV10 relaxed its atoms for up to about eight steps at Γ, and r²SCAN at one other k-point lined up the sheet and the film's middle by the potentials at their atoms. The insulator's edges are medians over 6 cells of the glass alone, which PET-MAD quenched and r²SCAN relaxed. They are from PBE0 with 1/ε∞ of exact exchange, in one snapshot of PET-MAD's zero-point and 300 K vibrations. The sheet is cut from the 2H crystal, as r²SCAN+rVV10 relaxes that. Its edges are the free sheet's in HSE06, each moved as spin–orbit coupling moves r²SCAN's. The code is our DFT code, but for the crystal, the spin–orbit shifts and the glass's ε∞, which are VASP's.", "check_against_measurements": {"summary": "This method failed its check, against 20 barriers for holes by photoemission on MoS₂ and WS₂ of one or more layers. A change of insulator was 1.31 eV off (root mean square), where 0.5 was allowed and predicting no change gives 1.28. The values were 1.0 eV off, and the worst, one each of TiO₂ and ZnO, 2.5 eV. Three changes of channel on silica were 0.95 eV off, against 0.57. Six conduction edges by internal photoemission were from 0.4 eV too low to 1.4 eV too high. These figures are from before hydrogen was tethered to the anions in the melt. The channel's gap, which the barrier for electrons subtracts, is unchecked, as are the density, the permittivity and the bonds.", "properties": {}}, "caveats": ["The barriers rest on the dipoles of the film's faces, which the potential and the assumed amount of hydrogen set, and the standard errors leave that out. The potential feels no long-range field, and nothing keeps a film unpolarised. So a stack's barriers are for the film's middle, between faces whose own can differ by 2 eV. An insulator that is grown on a sheet may meet it quite differently, and its screening of the sheet's gap isn't included.", "A stack has a gap if r²SCAN gives it over 0.3 eV at its one k-point. The others are averaged in, and the mean is unsound if they are the majority.", "By our own rule, a cell is partly crystallised if its cations' strongest Bragg peak is over half a perfect crystal's. Glassy ones have 0.15 to 0.4 of it, and some lie between.", "The hybrid's gaps of these glasses can miss those of real films by about 2 eV either way. Silica's is 9.9 eV against a measured 8.9 (Afanas'ev and Stesmans, 2000).", "The quick quench leaves defects in some films, such as molecules of water, or silicon with under four anions."], "this_stack": {"electron_barrier_ev": 0.84, "hole_barrier_ev": 5.903, "r2scan_gap_at_one_k_point_ev": 0.772}, "mean_of_all_stacks": {"electron_barrier_ev": 1.932, "hole_barrier_ev": 4.81, "percent_with_a_gap": 68.75}, "partly_crystallised": false, "strongest_bragg_peak_of_the_cations": 0.22, "closest_pair_across_without_hydrogen": {"atoms": "Se–O", "angstrom": 2.97}, "hydrogens_on_no_anion": 0, "oxygens_with_two_or_more_hydrogens": 0, "silicons_with_under_four_anions": 0, "quench_ps": 14.4, "structure_from_learned_potential": {"lattice_angstrom": [[11.46, 0.0, 0.0], [-5.73, 9.924, 0.0], [0.0, 0.0, 28.312]], "sites_fractional": [["Mo", 0.159, 0.6581, 0.0617], ["Se", 0.8266, 0.3255, 0.0028], ["Se", 0.8239, 0.3234, 0.1202], ["Mo", 0.3253, 0.99, 0.0606], ["Se", 0.9923, 0.6577, 0.0031], ["Se", 0.9922, 0.6587, 0.1199], ["Mo", 0.1589, 0.158, 0.0625], ["Se", 0.8247, 0.8244, 0.0032], ["Se", 0.8266, 0.8256, 0.1206], ["Mo", 0.3268, 0.4925, 0.0629], ["Se", 0.9917, 0.158, 0.0043], ["Se", 0.9916, 0.1584, 0.1202], ["Mo", 0.4931, 0.8244, 0.0616], ["Se", 0.1599, 0.4909, 0.0037], ["Se", 0.1582, 0.4919, 0.1208], ["Mo", 0.4936, 0.3258, 0.0622], ["Se", 0.1583, 0.9917, 0.0032], ["Se", 0.1602, 0.9906, 0.1197], ["Mo", 0.6597, 0.6591, 0.0622], ["Se", 0.3276, 0.3267, 0.005], ["Se", 0.326, 0.3244, 0.1213], ["Mo", 0.8251, 0.9906, 0.062], ["Se", 0.4923, 0.657, 0.0037], ["Se", 0.4933, 0.6596, 0.1209], ["Mo", 0.6595, 0.1574, 0.0609], ["Se", 0.3259, 0.8234, 0.0026], ["Se", 0.3258, 0.8251, 0.1196], ["Mo", 0.8259, 0.4914, 0.0618], ["Se", 0.4927, 0.1594, 0.0027], ["Se", 0.4912, 0.1554, 0.1181], ["Mo", 0.9916, 0.8248, 0.0615], ["Se", 0.6594, 0.4919, 0.0035], ["Se", 0.6601, 0.4924, 0.1206], ["Mo", 0.9917, 0.3248, 0.0621], ["Se", 0.6594, 0.9905, 0.0027], ["Se", 0.6587, 0.9913, 0.1199], ["Si", 0.8513, 0.1039, 0.7699], ["O", 0.1133, 0.2321, 0.6696], ["O", 0.5671, 0.814, 0.2325], ["O", 0.1889, 0.1086, 0.6147], ["O", 0.3237, 0.5528, 0.419], ["O", 0.846, 0.1733, 0.5257], ["O", 0.9271, 0.9704, 0.6419], ["O", 0.2764, 0.433, 0.3375], ["O", 0.0594, 0.0562, 0.212], ["Ge", 0.4042, 0.6867, 0.2655], ["O", 0.9473, 0.7766, 0.4693], ["O", 0.7072, 0.0148, 0.4603], ["O", 0.2903, 0.6985, 0.7021], ["O", 0.9045, 0.2804, 0.6796], ["Ge", 0.7423, 0.2057, 0.5602], ["O", 0.7431, 0.059, 0.7279], ["O", 0.2776, 0.4094, 0.5783], ["Si", 0.5707, 0.9193, 0.4312], ["O", 0.3216, 0.9659, 0.813], ["Si", 0.9021, 0.6235, 0.4535], ["Si", 0.133, 0.1958, 0.4511], ["O", 0.7381, 0.5445, 0.4475], ["Si", 0.0802, 0.5656, 0.5218], ["Si", 0.994, 0.1033, 0.2542], ["Ge", 0.6444, 0.461, 0.3964], ["O", 0.101, 0.2649, 0.2614], ["Ge", 0.269, 0.3436, 0.7079], ["Si", 0.1209, 0.1237, 0.7769], ["O", 0.9269, 0.7322, 0.6156], ["O", 0.9892, 0.5682, 0.3128], ["O", 0.2172, 0.5784, 0.2599], ["O", 0.1835, 0.8391, 0.7347], ["Ge", 0.7959, 0.6771, 0.7634], ["O", 0.9547, 0.5516, 0.4911], ["O", 0.123, 0.7619, 0.2361], ["Si", 0.1755, 0.8843, 0.7886], ["O", 0.4755, 0.6995, 0.3219], ["O", 0.6028, 0.2831, 0.2109], ["O", 0.7097, 0.1034, 0.6124], ["O", 0.4925, 0.4636, 0.3916], ["O", 0.9784, 0.2609, 0.8857], ["O", 0.6563, 0.2086, 0.6868], ["O", 0.1841, 0.2028, 0.9173], ["O", 0.0911, 0.9386, 0.5359], ["O", 0.7553, 0.534, 0.3485], ["Ge", 0.2796, 0.8967, 0.2551], ["O", 0.7344, 0.7807, 0.3266], ["O", 0.4138, 0.5635, 0.5025], ["Si", 0.53, 0.1357, 0.237], ["Si", 0.0641, 0.7205, 0.6148], ["O", 0.4042, 0.1493, 0.4642], ["O", 0.4985, 0.1607, 0.291], ["Si", 0.9212, 0.6243, 0.3499], ["O", 0.9692, 0.6198, 0.4035], ["Ge", 0.8949, 0.3137, 0.8459], ["O", 0.9828, 0.0233, 0.3037], ["Si", 0.7697, 0.2377, 0.6469], ["Si", 0.4369, 0.7973, 0.7234], ["O", 0.3822, 0.086, 0.5615], ["Ge", 0.799, 0.8895, 0.8482], ["Si", 0.4622, 0.9671, 0.8063], ["O", 0.1127, 0.9827, 0.7874], ["O", 0.384, 0.0242, 0.2137], ["O", 0.5078, 0.0093, 0.4109], ["O", 0.0625, 0.4209, 0.5389], ["O", 0.7757, 0.0005, 0.8132], ["Si", 0.6129, 0.079, 0.7207], ["O", 0.3754, 0.8327, 0.2776], ["O", 0.6586, 0.8203, 0.8857], ["O", 0.0673, 0.5798, 0.7528], ["O", 0.1387, 0.2105, 0.8235], ["O", 0.9598, 0.4854, 0.2183], ["Si", 0.3525, 0.6358, 0.4682], ["O", 0.7372, 0.2668, 0.8686], ["Ge", 0.4751, 0.209, 0.5193], ["O", 0.3906, 0.5173, 0.2483], ["O", 0.9724, 0.7814, 0.3389], ["O", 0.0794, 0.7484, 0.8185], ["Ge", 0.4762, 0.1433, 0.41], ["O", 0.256, 0.2178, 0.7443], ["Si", 0.8538, 0.0807, 0.4839], ["Si", 0.6714, 0.9694, 0.2513], ["O", 0.8919, 0.7847, 0.7163], ["O", 0.3607, 0.1335, 0.3681], ["O", 0.5003, 0.9405, 0.6961], ["Si", 0.12, 0.3673, 0.58], ["O", 0.3341, 0.2587, 0.2892], ["Si", 0.0633, 0.3515, 0.6761], ["O", 0.2076, 0.2648, 0.501], ["O", 0.6642, 0.963, 0.3086], ["O", 0.4197, 0.4519, 0.6806], ["O", 0.6166, 0.8514, 0.3915], ["Ge", 0.2158, 0.0005, 0.5783], ["O", 0.6338, 0.5675, 0.7423], ["O", 0.167, 0.416, 0.7209], ["Si", 0.6212, 0.8231, 0.3364], ["O", 0.5587, 0.0943, 0.7719], ["Ge", 0.0773, 0.5982, 0.2591], ["O", 0.8895, 0.7881, 0.2453], ["O", 0.479, 0.3617, 0.5317], ["O", 0.8458, 0.5655, 0.7829], ["O", 0.6222, 0.2983, 0.4012], ["O", 0.2337, 0.289, 0.4107], ["O", 0.9814, 0.0947, 0.7514], ["Ge", 0.8953, 0.8468, 0.3036], ["Ge", 0.8581, 0.7959, 0.6561], ["O", 0.0636, 0.6516, 0.665], ["O", 0.9462, 0.9868, 0.8811], ["O", 0.8972, 0.2542, 0.7887], ["O", 0.0259, 0.2022, 0.5882], ["O", 0.6331, 0.0802, 0.2323], ["O", 0.9831, 0.1813, 0.4509], ["O", 0.9816, 0.4894, 0.8407], ["O", 0.5311, 0.9844, 0.8576], ["Si", 0.0547, 0.113, 0.6259], ["Ge", 0.5647, 0.6099, 0.6953], ["Si", 0.3543, 0.1392, 0.3109], ["O", 0.8347, 0.0452, 0.2379], ["Si", 0.005, 0.9275, 0.4887], ["O", 0.6809, 0.6924, 0.6494], ["Ge", 0.2728, 0.3733, 0.2804], ["Ge", 0.3518, 0.402, 0.525], ["O", 0.8868, 0.9634, 0.502], ["O", 0.219, 0.6317, 0.4913], ["O", 0.4597, 0.7951, 0.4633], ["O", 0.4336, 0.8284, 0.7797], ["O", 0.2376, 0.9898, 0.2937], ["Si", 0.9928, 0.5927, 0.7999], ["O", 0.1955, 0.8709, 0.6151], ["O", 0.5249, 0.725, 0.7175], ["O", 0.1142, 0.4399, 0.6293], ["O", 0.1034, 0.0409, 0.4507], ["Si", 0.15, 0.6934, 0.7131], ["O", 0.6334, 0.2225, 0.5218], ["Si", 0.3371, 0.438, 0.3888], ["O", 0.0796, 0.6448, 0.5696], ["O", 0.8018, 0.7668, 0.8137], ["O", 0.8058, 0.3441, 0.6028], ["Ge", 0.055, 0.1637, 0.8777], ["H", 0.573, 0.3428, 0.2225], ["H", 0.0039, 0.9597, 0.2078], ["H", 0.8743, 0.4253, 0.2329], ["H", 0.9663, 0.7741, 0.2411], ["H", 0.675, 0.17, 0.8667], ["H", 0.1679, 0.1246, 0.9356], ["H", 0.5647, 0.9245, 0.8662], ["H", 0.684, 0.8196, 0.9183]]}, "structure_after_r2scan": {"lattice_angstrom": [[11.46, 0.0, 0.0], [-5.73, 9.924, 0.0], [0.0, 0.0, 28.312]], "sites_fractional": [["Mo", 0.1642, 0.6588, 0.0601], ["Se", 0.8317, 0.327, 0.0011], ["Se", 0.8296, 0.3244, 0.1189], ["Mo", 0.331, 0.9911, 0.0591], ["Se", 0.9971, 0.6582, 0.0015], ["Se", 0.9975, 0.6596, 0.1188], ["Mo", 0.1648, 0.1597, 0.0607], ["Se", 0.8291, 0.8247, 0.0015], ["Se", 0.8316, 0.8263, 0.1193], ["Mo", 0.331, 0.4929, 0.0612], ["Se", 0.9965, 0.1591, 0.0024], ["Se", 0.9971, 0.1601, 0.1188], ["Mo", 0.4977, 0.8255, 0.0601], ["Se", 0.165, 0.4923, 0.0017], ["Se", 0.1633, 0.4927, 0.1196], ["Mo", 0.4984, 0.3261, 0.0608], ["Se", 0.1636, 0.9923, 0.0015], ["Se", 0.1656, 0.9914, 0.1183], ["Mo", 0.6642, 0.6589, 0.0608], ["Se", 0.3335, 0.3284, 0.0032], ["Se", 0.331, 0.3254, 0.12], ["Mo", 0.8303, 0.9918, 0.0603], ["Se", 0.4976, 0.6583, 0.002], ["Se", 0.4977, 0.6599, 0.1197], ["Mo", 0.6649, 0.159, 0.0593], ["Se", 0.331, 0.824, 0.001], ["Se", 0.3309, 0.8256, 0.1187], ["Mo", 0.8308, 0.4921, 0.0604], ["Se", 0.498, 0.1603, 0.0009], ["Se", 0.4968, 0.1562, 0.1171], ["Mo", 0.9969, 0.8253, 0.0598], ["Se", 0.6642, 0.4925, 0.002], ["Se", 0.6649, 0.4926, 0.1196], ["Mo", 0.9972, 0.3267, 0.0602], ["Se", 0.6644, 0.9915, 0.001], ["Se", 0.6641, 0.9926, 0.1187], ["Si", 0.8488, 0.1013, 0.7691], ["O", 0.1151, 0.2341, 0.6702], ["O", 0.5643, 0.8101, 0.2339], ["O", 0.1882, 0.1109, 0.6143], ["O", 0.3248, 0.5557, 0.4187], ["O", 0.8457, 0.1743, 0.5262], ["O", 0.9278, 0.9713, 0.6426], ["O", 0.2722, 0.4275, 0.3385], ["O", 0.0632, 0.0569, 0.2137], ["Ge", 0.403, 0.6854, 0.2666], ["O", 0.9462, 0.7763, 0.4699], ["O", 0.7055, 0.0146, 0.4615], ["O", 0.2892, 0.6998, 0.7018], ["O", 0.9052, 0.2818, 0.6802], ["Ge", 0.7423, 0.2065, 0.5606], ["O", 0.7401, 0.0587, 0.727], ["O", 0.2768, 0.4096, 0.5792], ["Si", 0.5696, 0.9192, 0.4318], ["O", 0.3196, 0.964, 0.8127], ["Si", 0.9003, 0.6228, 0.4539], ["Si", 0.1327, 0.1959, 0.4522], ["O", 0.7367, 0.5444, 0.448], ["Si", 0.0794, 0.5668, 0.5219], ["Si", 0.993, 0.0998, 0.2552], ["Ge", 0.6446, 0.4618, 0.3964], ["O", 0.0984, 0.2617, 0.2634], ["Ge", 0.2683, 0.3443, 0.7095], ["Si", 0.1156, 0.1219, 0.7774], ["O", 0.9272, 0.7344, 0.6157], ["O", 0.9905, 0.57, 0.3135], ["O", 0.2165, 0.5771, 0.2618], ["O", 0.1816, 0.8397, 0.7344], ["Ge", 0.7953, 0.6789, 0.7645], ["O", 0.9521, 0.5517, 0.4923], ["O", 0.1226, 0.7612, 0.2367], ["Si", 0.173, 0.8837, 0.7887], ["O", 0.4743, 0.6972, 0.3233], ["O", 0.6069, 0.2816, 0.212], ["O", 0.7102, 0.1048, 0.6129], ["O", 0.4931, 0.4652, 0.3925], ["O", 0.9723, 0.2577, 0.8859], ["O", 0.6574, 0.2123, 0.6871], ["O", 0.1892, 0.2013, 0.9139], ["O", 0.0888, 0.9376, 0.5365], ["O", 0.7562, 0.5327, 0.349], ["Ge", 0.28, 0.8953, 0.2555], ["O", 0.7346, 0.779, 0.3295], ["O", 0.4083, 0.561, 0.5029], ["Si", 0.5309, 0.1344, 0.2377], ["Si", 0.0647, 0.7234, 0.6146], ["O", 0.403, 0.1493, 0.4643], ["O", 0.4976, 0.1583, 0.2919], ["Si", 0.9223, 0.6245, 0.3506], ["O", 0.9683, 0.6172, 0.4046], ["Ge", 0.8923, 0.3109, 0.8453], ["O", 0.9819, 0.0208, 0.3051], ["Si", 0.7709, 0.2392, 0.6474], ["Si", 0.4362, 0.801, 0.7225], ["O", 0.3814, 0.0875, 0.5615], ["Ge", 0.7945, 0.8883, 0.8488], ["Si", 0.4615, 0.9678, 0.8064], ["O", 0.1107, 0.9823, 0.7877], ["O", 0.3848, 0.0232, 0.2146], ["O", 0.5069, 0.01, 0.4122], ["O", 0.0625, 0.4232, 0.5401], ["O", 0.7721, 0.996, 0.8115], ["Si", 0.6114, 0.0815, 0.7207], ["O", 0.3748, 0.8311, 0.2791], ["O", 0.6458, 0.8175, 0.8817], ["O", 0.0651, 0.5797, 0.7518], ["O", 0.126, 0.2069, 0.8233], ["O", 0.9618, 0.483, 0.2188], ["Si", 0.3512, 0.6363, 0.4679], ["O", 0.7333, 0.2679, 0.865], ["Ge", 0.4742, 0.2101, 0.519], ["O", 0.3901, 0.5159, 0.2501], ["O", 0.9723, 0.7822, 0.342], ["O", 0.0766, 0.7464, 0.8177], ["Ge", 0.4749, 0.1436, 0.4097], ["O", 0.2532, 0.2182, 0.7458], ["Si", 0.8531, 0.0812, 0.4843], ["Si", 0.6707, 0.9661, 0.2517], ["O", 0.8914, 0.7853, 0.7168], ["O", 0.3591, 0.1339, 0.3685], ["O", 0.4967, 0.9448, 0.6956], ["Si", 0.1199, 0.3697, 0.5812], ["O", 0.3333, 0.2577, 0.2899], ["Si", 0.064, 0.3532, 0.6771], ["O", 0.203, 0.2601, 0.5035], ["O", 0.6643, 0.9603, 0.3093], ["O", 0.4189, 0.4536, 0.6826], ["O", 0.6152, 0.8511, 0.3925], ["Ge", 0.2152, 0.0026, 0.5782], ["O", 0.6308, 0.5741, 0.7444], ["O", 0.1663, 0.4166, 0.7221], ["Si", 0.6204, 0.8209, 0.3372], ["O", 0.5569, 0.0956, 0.7719], ["Ge", 0.077, 0.5974, 0.2593], ["O", 0.8846, 0.7799, 0.2481], ["O", 0.4768, 0.3617, 0.5321], ["O", 0.8436, 0.5644, 0.7817], ["O", 0.6213, 0.299, 0.403], ["O", 0.2379, 0.2934, 0.414], ["O", 0.978, 0.0912, 0.7498], ["Ge", 0.8946, 0.8446, 0.3052], ["Ge", 0.8578, 0.7963, 0.6566], ["O", 0.0631, 0.6532, 0.6645], ["O", 0.9398, 0.985, 0.8819], ["O", 0.8956, 0.2513, 0.788], ["O", 0.0234, 0.2049, 0.5899], ["O", 0.6335, 0.0781, 0.2337], ["O", 0.983, 0.1821, 0.4517], ["O", 0.9794, 0.4862, 0.8388], ["O", 0.5312, 0.9853, 0.8573], ["Si", 0.0541, 0.1146, 0.6265], ["Ge", 0.5642, 0.6127, 0.6958], ["Si", 0.3531, 0.1375, 0.3107], ["O", 0.8338, 0.0388, 0.2387], ["Si", 0.004, 0.9273, 0.4889], ["O", 0.6814, 0.6902, 0.6498], ["Ge", 0.2704, 0.371, 0.2808], ["Ge", 0.3483, 0.4004, 0.5255], ["O", 0.8868, 0.9645, 0.5026], ["O", 0.2166, 0.6312, 0.4908], ["O", 0.4592, 0.7958, 0.4646], ["O", 0.4342, 0.8305, 0.7788], ["O", 0.2368, 0.9875, 0.2944], ["Si", 0.9901, 0.5908, 0.7991], ["O", 0.1952, 0.8742, 0.6155], ["O", 0.5273, 0.7327, 0.7148], ["O", 0.1155, 0.4427, 0.6305], ["O", 0.1029, 0.041, 0.4513], ["Si", 0.1487, 0.6945, 0.7127], ["O", 0.6331, 0.2249, 0.5231], ["Si", 0.338, 0.4395, 0.3891], ["O", 0.0822, 0.6489, 0.5694], ["O", 0.8081, 0.7691, 0.815], ["O", 0.8074, 0.3452, 0.6031], ["Ge", 0.0508, 0.1614, 0.8795], ["H", 0.5729, 0.3411, 0.2194], ["H", 0.0059, 0.9642, 0.2043], ["H", 0.8711, 0.4304, 0.2309], ["H", 0.9657, 0.7744, 0.242], ["H", 0.6721, 0.1712, 0.8679], ["H", 0.1709, 0.1333, 0.9378], ["H", 0.5577, 0.9213, 0.8681], ["H", 0.6532, 0.7921, 0.9138]]}, "definitions": "The barrier for holes is the channel's valence edge less the insulator's, and that for electrons is the insulator's conduction edge less the channel's. By our own rule, the glass's valence edge passes over one filled level for every 20 anions, which in oxides usually puts it 0.2 to 0.7 eV under the highest, and with nitrogen can put it further. Its conduction edge passes over up to as many empty levels that are spread over fewer than ten atoms.", "run_times": ["r²SCAN and HSE06 on the channel in our DFT code, 2 runs (3 to 12 atoms): 10 to 58 s each on 16 vCPUs (AMD EPYC).", "melt, quench and vibrations of the glass with PET-MAD, 6 runs (114 atoms): 1,279 to 2,424 s each on 4 vCPUs (AMD EPYC, Intel Xeon).", "r²SCAN relaxation of the glass in our DFT code, 6 runs (114 atoms): 92 to 279 s each on 16 vCPUs (AMD EPYC, Intel Xeon).", "levels of the glass in our DFT code, once with HSE06 and twice with dielectric-dependent PBE0, 6 runs (114 atoms): 265 to 495 s each on 16 vCPUs (AMD EPYC, Intel Xeon).", "melt and quench of the film with PET-MAD, 16 runs (147 atoms): 1,094 to 2,030 s each on 4 vCPUs (AMD EPYC, Intel Xeon).", "relaxation of the sheet on the film with PET-MAD and D3, 16 runs (183 atoms): 310 to 762 s each on 4 vCPUs (AMD EPYC, Intel Xeon).", "r²SCAN+rVV10 relaxation of the stack in our DFT code, 16 runs (183 atoms): 74 to 275 s each on 16 vCPUs (AMD EPYC)."]}